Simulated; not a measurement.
{"formula": "Mn2NbV3O12", "space_group": "Pm", "property": "effective masses", "method": {"name": "r²SCAN+U without spin–orbit coupling or phonons, as the bare bands' conductivity masses, averaged over each edge's carriers at 300 K", "program": "The DFT code and BoltzTraP2 26.3.1"}, "notes": ["A carrier's mass is the harmonic mean over directions.", "The distance to the next band is the least at one k-point, among the states within 0.1 eV of the edge.", "A density-of-states mass is that of one band with both spins which would hold as many carriers.", "The moments are held in their order, which a real crystal may have lost at 300 K. Another order, even of nearly the same energy, can halve or double a heavy mass.", "The calculated cell is nearly 2 copies of a smaller one. That folds the bands, so the next band can be the same one, brought from another wavevector.", "These masses can depend strongly on the U, and with the same U two codes differed by a quarter in one of our tests. Real carriers in such a crystal may hop as small polarons, which are left out.", "The remaining notes are on the crystal's structure and ground state.", "In our tests on oxides of divalent Mn or Ni, the gap in r²SCAN with a U was mostly too narrow, by up to 1.8 eV.", "r²SCAN+U can choose the wrong magnetic order, or give one to a crystal that really has none."], "caution": "Some of these results are doubtful; see the notes after them.", "structure": {"cell": {"a": 6.762, "b": 3.577, "c": 9.171, "beta": 109.07}, "sites": [["Mn", "1a", 0, 0, 0], ["Mn", "1b", 0.4787, 0.5, 0.494], ["Nb", "1a", 0.4461, 0, 0.8162], ["V", "1a", 0.5412, 0, 0.1893], ["V", "1b", 0.0132, 0.5, 0.682], ["V", "1b", 0.9457, 0.5, 0.3061], ["O", "1a", 0.0972, 0, 0.6877], ["O", "1a", 0.3222, 0, 0.0292], ["O", "1a", 0.4471, 0, 0.3357], ["O", "1a", 0.522, 0, 0.6427], ["O", "1a", 0.6888, 0, 0.9784], ["O", "1a", 0.8609, 0, 0.3022], ["O", "1b", 0.0379, 0.5, 0.1577], ["O", "1b", 0.1581, 0.5, 0.4649], ["O", "1b", 0.3397, 0.5, 0.8045], ["O", "1b", 0.6227, 0.5, 0.1969], ["O", "1b", 0.7967, 0.5, 0.5294], ["O", "1b", 0.9412, 0.5, 0.8409]], "relaxed_in": "r²SCAN+U (U = 1.7 eV on Mn and 1 eV on V)", "starting_structure": "a calculated one from the Open Quantum Materials Database"}, "values": {"electron_mass_mₑ": 4.8, "electron_masses_by_direction_mₑ": {"along b": 2.6, "at 15° from the normal to the ab plane": 4.8, "at 15° from a": 28}, "electron_density_of_states_mass_mₑ": 5.2, "effective_density_of_conduction_states_at_300_K_per_cm3": 3e+20, "distance_to_the_next_conduction_band_of_its_spin_eV": 0.02, "distance_to_the_conduction_bottom_of_the_other_spin_eV": 0.22, "hole_mass_mₑ": 1.5, "hole_masses_by_direction_mₑ": {"at 4° from the normal to the bc plane": 0.86, "at 4° from c": 1.3, "along b": 8.5}, "hole_density_of_states_mass_mₑ": 1.3, "effective_density_of_valence_states_at_300_K_per_cm3": 3.8e+19, "distance_to_the_next_valence_band_of_its_spin_eV": 0.04, "distance_to_the_valence_top_of_the_other_spin_eV": 1.74}, "ground_state": {"method": "r²SCAN+U", "program": "dft", "energy_above_hull_meV_per_atom": 22, "magnetic_order": "ferromagnetic", "kind_of_order_is_decided_in_this_method": false}, "notes_on_the_results": {"notes": ["The gap of these bands, 1.22 eV, is well under HSE06's, 2.14, but HSE06 can overstate the gaps of such compounds, so either may be the nearer.", "The remaining notes are on the crystal's structure and ground state.", "The magnetic order is undecided, since the lowest states are too close to rank with confidence.", "The gap depends on the order: in r²SCAN+U and on the same k-points, another state, with opposed spins and no net moment, has a gap that is 0.24 eV wider."], "on_the_method": {"known_error": "We have no test on magnets or on bands as narrow as its electrons', whose masses depend strongly on the functional and the U, and whose real carriers often hop as small polarons."}}, "run_times": {"this_property": ["r²SCAN+U single point with band energies, 6 runs (18 atoms, 192 k-points, spin-polarised): from 22 s (bands at 1 k-point) to 1.8 min (bands at 320 k-points) on 16 vCPUs (AMD EPYC), summing to 6.0 min.", "BoltzTraP2, band interpolation and Boltzmann transport (18 atoms, 9 bands, 583 irreducible k-points): 16 s on 4 vCPUs (AMD EPYC).", "Together these used 98 vCPU-minutes."]}}